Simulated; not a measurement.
{"fragment": "MoO2I2", "formula": "MoO2I2", "covered_by": "H*, 12 in the cell, or 10.8 a nm²", "face": "Mo(321)", "about": "Part of a network of reactions for the thermal atomic layer deposition of Mo on itself. The slab was cut from the crystal at rev-vdW-DF2's lattice (a = 3.149 Å), and is 8.2 Å thick, with its lowest 45% of atoms held. It has narrow (110) terraces, between close-packed steps. In rev-vdW-DF2's tests of this slab with Cl, CO and an adatom, a finer k-mesh than the energies' moved an energy of adsorption by up to 0.02 eV (0.9%), a wider cell (where the site was the same) by 0.010 eV (0.5%), and more held layers by 0.007 eV (0.4%), where the percentages are of those energies' mean size.", "method": "Plane-wave PAW DFT in our DFT code. rev-vdW-DF2 made the structures and vibrations, from starts that learned potentials proposed, and r²SCAN+rVV10, optB88-vdW and RPBE are single points on those structures. optB88-vdW is close kin to rev-vdW-DF2, so their agreement shows little. RPBE has no dispersion, so it binds large fragments too weakly, to the slab and to each other. A star marks what is adsorbed. Energies are electronic, with no zero-point energy unless they say so. PET-MAD ran with D3 dispersion. The slab is Mo66, with its lowest 30 atoms held, in a cell of 1.11 nm² by 25 Å, with a dipole correction. Its k-mesh is 2×2 shifted for structures and 3×3 for energies, which are extrapolated from a Gaussian smearing of 0.2 eV. Each energy had a search for lower electronic states. rev-vdW-DF2's also tested for a magnet, and the other methods have spin only where it found one. In a bond or a structure the slab's atoms are marked (s) and the layer's (l), and z is from the slab's highest atom under the layer alone. Atoms count as bonded within 1.22 times the sum of their covalent radii plus 0.1 Å, and hollows of different stacking aren't told apart. Wavenumbers are with the slab held still, so by the reduced mass the stretch of a bond to one of its atoms is too low, by up to about half where that atom is much the lighter. The layer is held still too, so the stretch of a heavy atom's bond to one of its light atoms can be several times too low. The layer's copies are spectators, and whatever the equation names is added to them. Every structure has that same count, which stay whole on the slab but are arranged anew, and its energy is taken against the layer alone, as its own search arranged it, which needn't be the lowest way. What is added can squeeze the spectators into the rest of a small cell, which can cost more than on a wide face at this coverage. Only a metal atom that is added, bare or in a complex, may bond to spectators, and not if one of its ligands is their like. Any other bond to one counts as another species, and so as another step. Whether such a layer would form, or last at a process's temperature, isn't tested here.", "the_layer_alone_in_rev-vdW-DF2": {"copies_by_their_bonds": {"H to 3 Mo": 6, "H to 2 Mo": 6}}, "known_errors": ["Against 9 binding energies of H, O and small molecules on Ru, Rh and Ir, derived from measurements, the mean absolute error was 0.33 eV (29% of the mean size) in rev-vdW-DF2, 0.49 (43%) in r²SCAN+rVV10, 0.33 (29%) in optB88-vdW and 0.29 (25%) in RPBE. In rev-vdW-DF2, all of them were too strong. RPBE's error is mostly that of NH₃ and two alkanes, which it binds too weakly or not at all. In rev-vdW-DF2, 7 differences between them of over 0.2 eV (0.61 on average) were 25% off, and 100% had the right sign. So rev-vdW-DF2 missed our pass mark (0.2 eV and 25%, with differences under 50% off and 85% right in sign). Trends between faces are barely tested. No measured case had a halogen, a precursor or a large ligand, or was on Mo or a compound.", "In all 26 whole reactions that were checked against tabulated enthalpies (of metal halides, carbonyls and RuO₄), all four methods put the way from the gaseous precursor to the film too far uphill, by a mean 1.6 to 1.9 eV a molecule (47% to 57% of the mean size). Their spread doesn't show this error, and how it's shared among the steps is unknown.", "That check is of clean faces. Among spectators only two values were checked, water's binding among O on Ru and CO's barrier to burning among O on Rh (with 0.44 of a layer, against the measured 0.5), and the mean absolute error was 0.18 eV (20% of the mean size) in rev-vdW-DF2, 0.33 (37%) in r²SCAN+rVV10, 0.18 (21%) in optB88-vdW and 0.27 (30%) in RPBE. These are too few for a pass.", "A lower arrangement may exist. A fragment that is no step's reactant has seldom had such a start.", "Of 161 random states and tops on covered faces, a search twice as long from another seed found one lower by over 0.1 eV for 29 (18%), by 1.12 eV at most, and only a higher one for 25. It found one for 1 of the 2 that had none.", "In 14 random cases with no spin in the narrower cells, VASP's r²SCAN+rVV10 gave the saddles' heights over their two ends within 0.008 eV of this program's on average (1.0% of their mean size), and 0.04 eV at worst."], "search": "The learned potential PET-MAD relaxed 56 starts, and then 32 changes to the lowest. The starts brought the free molecule down onto the layer or into a hole in it, or took its poses from the clean face, so a lower form may lie behind a barrier. One more had DFT's state on the clean face, held while the spectators settled. Some were set aside, as it broke up (24 starts). Another learned potential relaxed the lowest again. DFT relaxed 6 of the proposed structures.", "reaction": "MoO2I2(g) → MoO2I2*", "its_energy_eV": {"covered": {"rev-vdW-DF2": -5.3, "r²SCAN+rVV10": -5.85, "optB88-vdW": -5.03, "RPBE": -2.7, "range": "3.15 eV, 67% of their mean size (0.82 eV without RPBE)", "signs": "agree"}, "clean": {"rev-vdW-DF2": -7.06, "r²SCAN+rVV10": -7.81, "optB88-vdW": -6.9, "RPBE": -4.81}}, "rise_from_the_clean_face_eV": {"rev-vdW-DF2": 1.76, "r²SCAN+rVV10": 1.96, "optB88-vdW": 1.86, "RPBE": 2.11, "range": "0.35 eV, 18% of their mean size (0.20 eV without RPBE)", "signs": "agree"}, "entrance": "PET-MAD pressed the molecule through the layer onto the slab and lifted it off in several ways, and DFT relaxed only the highest point of the lowest one or two, with the height of its centre held and springs that keep its bonds from stretching far, which can raise it. A point whose layer then moved by over 0.8 Å is passed over, so the easiest way in may be lower. It lay 3.5 Å from the slab, and at -0.42 eV against the free molecule in rev-vdW-DF2. So no clear barrier over the gas was seen, but the potential may hide one further in.", "in_rev-vdW-DF2": {"bonded": "Mo to 5 Mo; I to 3 Mo; I to 1 Mo; O to 2 Mo; O to 3 Mo", "bonded_on_the_clean_face": "Mo to 6 Mo; I to 1 Mo; I to 3 Mo; O to 3 Mo; O to 2 Mo", "bonds_to_the_slab_Å": {"Mo1–Mo(s)": [2.56, 2.65, 2.65, 3.13, 3.31], "I2–Mo(s)": [2.87, 2.88, 2.96], "I3–Mo(s)": [2.85], "O4–Mo(s)": [2.0, 2.13], "O5–Mo(s)": [2.11, 2.11, 2.21]}, "own_bonds_Å": {"Mo1–I2": 2.85, "Mo1–I3": 2.83, "Mo1–O4": 2.02, "Mo1–O5": 2.04}, "bader_charge_e": -1.88, "bader_charges_e": {"Mo1": 0.91, "I2": -0.29, "I3": -0.34, "O4": -1.04, "O5": -1.11}, "work_function_eV": {"the_layer_alone": 5.1, "with_it": 4.68}, "wavenumbers_cm-1": "45 74 88 98 108 114 161 173 202 266 300 420 440 490 520", "to_the_nearest_spectators_Å": ["O4–H(l) 2.55", "O5–H(l) 2.68", "O4–H(l) 2.77"], "structure_Å": "Mo1 0.00 0.00 0.79; I2 0.08 2.69 1.72; I3 2.54 -0.10 2.04; O4 -0.38 -1.88 1.43; O5 -1.97 0.50 0.63; Mo(s) -1.85 1.14 -1.48; Mo(s) 0.16 -0.71 -1.67; Mo(s) 1.15 1.72 -0.86; Mo(s) -2.05 -1.55 0.14; Mo(s) 0.19 -3.22 0.06; Mo(s) -0.81 3.64 -0.83; Mo(s) 1.98 4.12 0.09; Mo(s) 3.11 -0.13 -0.75; Mo(s) -3.98 0.43 -0.02; H(l) -2.52 -3.16 0.88; H(l) -3.93 -1.32 0.87; H(l) 1.75 -3.60 1.08"}, "doubts": ["Some of these results are doubtful; see the notes after them."], "notes_on_the_results": {"doubts": ["On PET-MAD 24 of 56 starts of MoO2I2* broke up, so it may split where it reaches the slab, as most of those starts put it in a ready hole in the layer. Its state is only the lowest that stayed whole.", "On PET-MAD 84 of 112 starts of MoO2I2* on the clean face broke up, so it may split as it lands. Its state is only the lowest that stayed whole."]}, "run_times": ["a search for a fragment's layers with the learned potential PET-MAD (92 atoms): 1,230 s on 16 vCPUs (AMD EPYC).", "anneals by molecular dynamics, and relaxations with a learned potential, and not DFT (78 atoms): 112 s on one shared H100.", "relaxations with a learned potential, and not DFT, 2 runs (78 to 83 atoms): 1 s each on one shared H100.", "rev-vdW-DF2 relaxation of a slab in our DFT code, 11 runs (78 to 83 atoms): 66 to 271 s each on 16 vCPUs (AMD EPYC, Intel Xeon).", "rev-vdW-DF2 single point on a slab in our DFT code, with a search for lower electronic states, 8 runs (78 to 83 atoms): 27 to 554 s each on 16 vCPUs (AMD EPYC, Intel Xeon).", "a search for a fragment's poses with the learned potential PET-MAD (71 atoms): 1,011 s on 16 vCPUs (AMD EPYC).", "a search for a fragment's poses among spectators with the learned potential PET-MAD (83 atoms): 983 s on 16 vCPUs (Intel Xeon).", "a search for spectators' places around a held fragment with the learned potential PET-MAD (83 atoms): 116 s on 16 vCPUs (AMD EPYC).", "r²SCAN+rVV10 single point on a slab in our DFT code, with a search for lower electronic states, 4 runs (78 to 83 atoms): 158 to 296 s each on 16 vCPUs (AMD EPYC, Intel Xeon).", "optB88-vdW single point on a slab in our DFT code, with a search for lower electronic states, 4 runs (78 to 83 atoms): 53 to 121 s each on 16 vCPUs (AMD EPYC, Intel Xeon).", "RPBE single point on a slab in our DFT code, with a search for lower electronic states, 4 runs (78 to 83 atoms): 58 to 86 s each on 16 vCPUs (AMD EPYC, Intel Xeon).", "rev-vdW-DF2 force constants of an adsorbate by finite differences in our DFT code (83 atoms): 463 s on 16 vCPUs (AMD EPYC).", "rev-vdW-DF2 relaxation with a molecule's height held in our DFT code, with the learned potential PET-MAD choosing the steps, 2 runs (83 atoms): 171 to 255 s each on 16 vCPUs (AMD EPYC)."]}